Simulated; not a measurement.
{"guest": "O", "face": "CsCl-type RuSi(110)", "about": "O on the face and between the atoms under it. That bears on whether it gathers at the face of a growing film of RuSi, or is buried in it. The face was cut from the crystal with a = 2.93 Å, with Ru and Si outermost.", "coverage": "7 O atoms in the cell, or 9.6 on each nm². One goes under the face while the others stay on their sites.", "method": "Plane-wave PAW DFT in VASP 6.6.1, with its usual datasets at 450 eV. rev-vdW-DF2 made the structures, from the proposals of the learned potential PET-MAD. RPBE, BEEF-vdW and r²SCAN+rVV10 are single points on those, with all lengths scaled to each one's own lattice. The face is an ideal one, in a small cell with no other defect, and energies are electronic unless they say otherwise. The slab is Ru36Si36, 10.4 Å thick with its lowest 24 atoms held, in a cell of 0.73 nm² by 23.9 Å. Its k-mesh is 3×3 for structures and 4×4 shifted for energies, which are extrapolated from a Gaussian smearing of 0.2 eV, and have a dipole correction. The slab's runs have no spin, and each state was tested for a magnet from one start in rev-vdW-DF2. Against rev-vdW-DF2's, lengths are +0.6% in RPBE, +0.3% in BEEF-vdW, -0.6% in r²SCAN+rVV10. A depth is measured from the surface that a ball of radius 4 Å traces as it rolls over the film's nuclei. An atom is on the face where that is negative, shallow down to 2.15 Å, and deep from there to 4.3 Å.", "search": "PET-MAD relaxed 64 layers on the lone atom's sites, and DFT 3 of them. The layer is the lowest whose atoms all stay apart and on the face. The atom that goes under is PET-MAD's most weakly bound, among those whose removal moves no other by over 0.9 Å, if there are any. PET-MAD relaxed 480 starts of that atom, on the face and under it, and found 100 minima that leave the other atoms on their sites. DFT relaxed the lowest few of each zone. A zone's state is the lowest that ended there. Any structure in which whole planes of the film had slid was set aside, even if lower, since these values are for the unfaulted film. PET-MAD then tried 96 bands between near minima, and 48 pushes of the atom. A top is the highest saddle that DFT converged on the lowest route that was found between two states, and was followed down on both sides. A route may begin at any site on the face whose depth is less than −0.8 Å, since moves along the face are taken to be easier. A lower state or route may exist, and a hop this near the face needn't have the bulk's barrier. Last, as a test, each buried state with a film atom over 0.6 Å off its clean site was shaken at random, by about 0.08 Å an atom, and relaxed again. One such shake can miss an unstable state.", "known_errors": ["Our check against measurements, mostly quoted ones, had only lone atoms in pure metals, with no halogen and only two on a lattice site. It added the interstitials' zero-point energies. For the deepest H's energy against the enthalpy of solution in the bulk, in 14 cases (H), rev-vdW-DF2 was off by a mean 0.11 eV (24% of their mean size), and by 21% in the changes between them, which met our mark. The first figure is 42% in RPBE, 52% in BEEF-vdW and 23% in r²SCAN+rVV10. For the face's state against the deepest, beside the enthalpy of segregation, in 15 cases (C, S, Si and H), rev-vdW-DF2 was off by a mean 0.29 eV (23% of their mean size), and by 56% in the changes between them, which missed our mark. The first figure is 25% in RPBE, 25% in BEEF-vdW and 30% in r²SCAN+rVV10. Those on a lattice site were off by 0.70 eV (50%) and 0.75 eV (79%), against measurements that we had marked beforehand as weak.", "For the barriers against measured ones, most of which are of diffusion in the bulk and were set beside the inner hop's, in 15 cases (C, H, N and O), rev-vdW-DF2 was off by a mean 0.24 eV (18% of their mean size), and by 34% in the changes between them, which missed our mark. The first figure is 17% in RPBE, 19% in BEEF-vdW and 19% in r²SCAN+rVV10.", "In random samples, the differences between a case's states and tops moved by a mean 0.01 eV (1% of their mean size) and at most 0.10 eV, in 174 cases, with two more k-points each way in rev-vdW-DF2. Lone atoms' formation energies then moved by a mean 0.01 eV (1% of their mean size) and at most 0.14 eV, in 171 cases. The Bader charges' grid wasn't tested.", "Our DFT code, a second code with its own datasets, differed on the energies between states and tops by a mean 0.02 eV (1% of their mean size) and at most 0.14 eV, in 122 cases, and in r²SCAN+rVV10 by a mean 0.02 eV (1% of their mean size) and at most 0.15 eV, in 122 cases. It didn't repeat the formation energies.", "On lattice sites, a larger slab moved those differences in rev-vdW-DF2 by a mean 0.11 eV (13% of their mean size) and at most 0.53 eV, in 18 cases, and the formation energies by a mean 0.09 eV (5% of their mean size) and at most 0.59 eV, in 20 cases.", "Between the atoms, a larger slab moved those differences in rev-vdW-DF2 by a mean 0.08 eV (4% of their mean size) and at most 0.37 eV, in 9 cases, and the formation energies by a mean 0.05 eV (4% of their mean size) and at most 0.20 eV, in 9 cases.", "With three times the starts, on the same potential, 1 of 119 states and 1 of 15 tops were new or over 0.05 eV lower."], "states": {"on the face": {"mean_formation_energy_eV": {"from": "H2O less H2, in the gas", "rev-vdW-DF2": -0.29, "RPBE": 0.14, "BEEF-vdW": -0.14, "r²SCAN+rVV10": -0.34, "range": "0.48 eV, 211% of their mean size", "signs": "differ"}, "in_rev-vdW-DF2": {"depth_Å": -0.67, "height_over_the_clean_face's_outermost_atoms_Å": 0.75, "nearest_neighbours_Å": {"Si": [1.67], "Ru": [2.01, 2.05]}, "nearest_other_guest_Å": 2.55, "bader_charge_e": -1.22, "largest_move_of_a_film_atom_Å": 1.36, "strain_energy_of_the_film_without_its_guests_on_the_structures_mesh_eV": 6.06, "wavenumbers_cm-1": "299 481 738", "it_and_its_neighbours_Å": "O 0.00 0.00 0.75; Si 1.53 0.56 1.11; Ru -0.45 -1.64 -0.33; Ru -1.56 0.99 -0.15; O -1.86 -1.93 1.43; O -1.11 2.62 0.99; O 2.21 -1.05 1.47; O 3.01 4.08 0.95; O 1.06 1.71 2.31; O 0.30 4.61 1.67"}}, "shallow": {"in_rev-vdW-DF2": {"depth_Å": 0.87, "height_over_the_clean_face's_outermost_atoms_Å": -0.17, "nearest_neighbours_Å": {"Si": [1.66], "Ru": [2.11]}, "nearest_other_guest_Å": 2.43, "bader_charge_e": -1.34, "largest_move_of_a_film_atom_Å": 1.62, "strain_energy_of_the_film_without_its_guests_on_the_structures_mesh_eV": 6.05, "wavenumbers_cm-1": "224 322 753", "it_and_its_neighbours_Å": "O 0.00 0.00 -0.17; Si -0.29 0.48 1.40; Ru 0.12 -0.09 -2.27; O -2.16 -3.91 1.55; O -1.91 0.32 1.54; O 1.89 -3.43 1.46; O 2.67 2.10 0.91; O 0.61 -0.80 2.04; O -0.01 2.14 1.56"}}, "deep": {"in_rev-vdW-DF2": {"depth_Å": 2.96, "height_over_the_clean_face's_outermost_atoms_Å": -2.97, "nearest_neighbours_Å": {"Si": [1.77, 1.79], "Ru": [2.07, 2.1]}, "nearest_other_guest_Å": 4.57, "bader_charge_e": -1.5, "largest_move_of_a_film_atom_Å": 1.29, "strain_energy_of_the_film_without_its_guests_on_the_structures_mesh_eV": 5.59, "wavenumbers_cm-1": "423 537 545", "it_and_its_neighbours_Å": "O 0.00 0.00 -2.97; Si 0.93 1.17 -2.02; Si -1.21 0.53 -4.18; Ru -1.02 -1.04 -1.50; Ru 1.50 -0.23 -4.43; O 2.94 3.42 1.59; O -2.66 -0.49 1.38; O 0.86 -4.11 1.20; O 1.75 1.20 1.07; O -0.04 -1.37 1.48; O -0.98 1.45 1.34"}}}, "barriers": {"rates": "By transition-state theory for one atom, at kT/h over the highest in free energy of the top and the two states, with no tunnelling or count of equivalent paths. Only that atom vibrates, harmonically and as in rev-vdW-DF2, with modes under 50 cm⁻¹ raised to that. At a top it has the two modes across its own motion.", "°C": [200, 300, 400], "from the face to the shallow state": {"route": "PET-MAD's route has 6 saddles, of which DFT tried the highest 4.", "inward": {"no_single_barrier_or_rate": "On PET-MAD the route passes a minimum 0.7 eV under this state, at a depth of -0.9 Å, from which it has to climb 1.9 eV. If it is that deep, it would hold the atom, and the top's height wouldn't give the time that this way takes."}, "outward": {"no_single_barrier_or_rate": "On PET-MAD the route passes a minimum 1.5 eV under this state, at a depth of 0.5 Å, from which it has to climb 1.7 eV. If it is that deep, it would hold the atom, and the top's height wouldn't give the time that this way takes.", "top_over_this_state_eV": {"rev-vdW-DF2": 0.41, "RPBE": 0.09, "BEEF-vdW": 0.11, "r²SCAN+rVV10": 0.33, "range": "0.32 eV, 136% of their mean size"}}, "top_in_rev-vdW-DF2": {"depth_Å": 0.37, "height_over_the_clean_face's_outermost_atoms_Å": 0.21, "nearest_neighbours_Å": {"Si": [1.76, 1.8], "Ru": [2.13]}, "nearest_other_guest_Å": 2.33, "bader_charge_e": -1.47, "largest_move_of_a_film_atom_Å": 1.73, "strain_energy_of_the_film_without_its_guests_on_the_structures_mesh_eV": 6.22, "wavenumbers_cm-1": "328 491", "it_and_its_neighbours_Å": "O 0.00 0.00 0.21; Si -0.63 0.91 1.59; Si -0.05 -1.53 1.16; Ru 1.86 0.87 -0.36; O -2.73 -3.79 1.35; O -2.25 0.91 1.40; O 1.42 -2.37 1.30; O 2.53 1.93 1.33; O -0.23 -0.46 2.48; O -0.06 2.40 1.58"}, "minima_on_its_two_sides_in_rev-vdW-DF2": {"outer": {"is": "with a further guest on another site", "depth_Å": 0.53, "eV_against_the_top_on_the_structures_mesh": -1.12}, "inner": {"is": "with a further guest on another site", "depth_Å": 0.28, "eV_against_the_top_on_the_structures_mesh": -0.36}}}, "from the shallow state to the deep state": {"route": "PET-MAD's route has 5 saddles, of which DFT tried the highest 1. DFT tried the tops of 3 routes.", "inward": {"no_single_barrier_or_rate": "On PET-MAD the route passes a minimum 0.7 eV under this state, at a depth of -0.9 Å, from which it has to climb 3.3 eV. If it is that deep, it would hold the atom, and the top's height wouldn't give the time that this way takes.", "top_over_this_state_eV": {"rev-vdW-DF2": 2.61, "RPBE": 2.53, "BEEF-vdW": 2.71, "r²SCAN+rVV10": 3.08, "range": "0.55 eV, 20% of their mean size"}}, "outward": {"no_single_barrier_or_rate": "On PET-MAD the route passes a minimum 2.4 eV under this state, at a depth of -0.9 Å, from which it has to climb 1.2 eV. If it is that deep, it would hold the atom, and the top's height wouldn't give the time that this way takes.", "top_over_this_state_eV": {"rev-vdW-DF2": 0.69, "RPBE": 0.54, "BEEF-vdW": 0.56, "r²SCAN+rVV10": 0.72, "range": "0.18 eV, 29% of their mean size"}}, "top_in_rev-vdW-DF2": {"depth_Å": 2.0, "height_over_the_clean_face's_outermost_atoms_Å": -1.81, "nearest_neighbours_Å": {"Si": [1.7], "Ru": [1.98, 2.04]}, "nearest_other_guest_Å": 3.23, "bader_charge_e": -1.28, "largest_move_of_a_film_atom_Å": 1.51, "strain_energy_of_the_film_without_its_guests_on_the_structures_mesh_eV": 7.05, "wavenumbers_cm-1": "581 657", "it_and_its_neighbours_Å": "O 0.00 0.00 -1.81; Si 1.54 0.68 -2.03; Ru -0.26 -1.86 -1.19; Ru -1.24 1.57 -2.22; O 3.55 3.10 1.59; O -1.85 -1.53 1.86; O -1.27 3.64 1.38; O 2.41 0.84 1.07; O 0.82 -1.85 1.68; O -0.36 0.77 1.31"}, "minima_on_its_two_sides_in_rev-vdW-DF2": {"outer": {"is": "with a further guest on another site", "depth_Å": 1.52, "eV_against_the_top_on_the_structures_mesh": -0.1}, "inner": {"is": "deep", "depth_Å": 2.57, "eV_against_the_top_on_the_structures_mesh": -0.4}}}}, "doubts": ["Some of these results are doubtful; see the notes after them."], "notes_on_the_results": {"doubts": ["The layer has rebuilt the face, with one of the film's atoms 1.4 Å off its clean site. The film's sites are counted from that form, and other such forms may be lower.", "The state on the face isn't the lowest that was found. A structure with a further guest on another site lies 0.36 eV lower, in rev-vdW-DF2 on the structures' mesh, and such structures weren't sought for themselves.", "The shallow state has a whole plane of the film shifted sideways by 0.5 Å, so its energy may depend on the slab's size.", "The shallow state isn't the lowest that was found. A structure with a further guest on another site lies 0.73 eV lower, in rev-vdW-DF2 on the structures' mesh, and such structures weren't sought for themselves.", "The deep state has a whole plane of the film shifted sideways by 0.4 Å, so its energy may depend on the slab's size.", "The top before the shallow state has a whole plane of the film shifted sideways by 0.5 Å, so its energy may depend on the slab's size.", "The top before the shallow state is mainly a motion of other atoms than the one that goes in, so its prefactors are rough.", "The top before the deep state has a whole plane of the film shifted sideways by 0.6 Å, so its energy may depend on the slab's size."]}, "run_times": ["rev-vdW-DF2 single points on a crystal at several volumes in VASP (2 atoms): 370 s on 16 vCPUs (AMD EPYC).", "RPBE single points on a crystal at several volumes in VASP (2 atoms): 31 s on 16 vCPUs (AMD EPYC).", "BEEF-vdW single points on a crystal at several volumes in VASP (2 atoms): 431 s on 16 vCPUs (AMD EPYC).", "r²SCAN+rVV10 single points on a crystal at several volumes in VASP (2 atoms): 89 s on 16 vCPUs (AMD EPYC).", "a search with the learned potential PET-MAD, 9 runs (72 to 79 atoms): 24 to 7,475 s each on 16 vCPUs (AMD EPYC, Intel Xeon).", "rev-vdW-DF2 relaxation of a slab in VASP, with the learned potential PET-MAD choosing the steps, 24 runs (72 to 79 atoms): 845 to 3,219 s each on 16 vCPUs (AMD EPYC, Intel Xeon).", "rev-vdW-DF2 single point on a slab in VASP, with Bader's charges by critic2, 9 runs (72 to 79 atoms): 657 to 1,266 s each on 16 vCPUs (AMD EPYC, Intel Xeon).", "RPBE, BEEF-vdW and r²SCAN+rVV10 single points on a slab in VASP, 6 runs (72 to 79 atoms): 2,851 to 5,878 s each on 16 vCPUs (AMD EPYC, Intel Xeon).", "rev-vdW-DF2 test for spin in VASP (72 atoms): 4,299 s on 16 vCPUs (AMD EPYC).", "rev-vdW-DF2 test for spin, force constants of a guest, and single point without it in VASP, 5 runs (79 atoms): 3,206 to 4,889 s each on 16 vCPUs (AMD EPYC, Intel Xeon).", "rev-vdW-DF2 search for a saddle in VASP, with the learned potential PET-MAD choosing the steps, 8 runs (79 atoms): 2,421 to 3,969 s each on 16 vCPUs (AMD EPYC, Intel Xeon).", "rev-vdW-DF2 band between two minima in VASP, with the learned potential PET-MAD choosing the steps, 3 runs (79 atoms): 1,964 to 18,985 s each on 32 vCPUs (AMD EPYC).", "rev-vdW-DF2 relaxations from a saddle's two sides in VASP, with the learned potential PET-MAD choosing the steps, 3 runs (79 atoms): 3,301 to 4,998 s each on 16 vCPUs (AMD EPYC, Intel Xeon).", "rev-vdW-DF2 relaxation of a molecule, and its single points in four functionals, in VASP, 2 runs (2 to 3 atoms): 132 to 209 s each on 16 vCPUs (AMD EPYC)."]}